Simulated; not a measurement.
{"formula": "La2Pt2Te", "space_group": "I4/mmm", "property": "relaxed structure and formation energy", "method": {"name": "r²SCAN+rVV10", "program": "our DFT code"}, "notes": ["A learned potential took the relaxation's first steps, and DFT finished it. No distortion of lower symmetry was looked for, except any that an order of spins or orbitals brings, so the crystal may be unstable against one.", "The values with spin–orbit coupling rest on a further run, with no atom moved. All the others leave it out. In our tests on six compounds, our DFT code and VASP differed by 0.01 eV per atom on average in the coupling's effect on the formation energy.", "The hull is built from a list of measured and predicted phases of these elements, in the same method. Most of those were relaxed by a learned potential and then loosely by DFT, which in a few left the potential's cell as it was.", "In our tests the cohesive energies of 22 transition metals missed by 0.4 eV per atom on average, and a compound carries its elements' errors in proportion.", "The states at the Fermi level are averaged over about 0.1 eV.", "The formation energy is relative to double hcp La, fcc Pt and trigonal Te.", "Our list of phases has no other structure of this formula, so none was compared."], "values": {"formation_energy_eV_per_atom": -1.311, "energy_above_hull_meV_per_atom": 116, "cohesive_energy_eV_per_atom": 5.95, "band_gap_eV": 0.0, "states_at_fermi_level_per_eV_per_atom": 0.49, "unenhanced_sommerfeld_coefficient_mJ_per_K2_per_mol_of_atoms": 1.16, "density_g_per_cm3": 10.03, "volume_Å3_per_atom": 26.34, "magnetic_order": "none", "formation_energy_with_spin_orbit_eV_per_atom": -1.282, "band_gap_with_spin_orbit_eV": 0.0, "states_at_fermi_level_with_spin_orbit_per_eV_per_atom": 0.42, "dimensions_of_bonding": 3, "is_polar": false, "nearest_neighbours_Å": {"Pt–Pt": 2.84, "La–Pt": 2.91, "La–Te": 3.46}, "neighbours": {"La": "4 Pt at 2.91 Å, 4 Te at 3.46 Å and 5 La (1 at 3.96 and 4 at 4.02 Å)", "Pt": "4 Pt at 2.84 Å and 4 La at 2.91 Å", "Te": "8 La at 3.46 Å [TeLa₈ cube]"}, "lowest_mixture_of_other_formulas": [{"formula": "LaPt2", "space_group": "Fd-3m", "share_of_atoms": 0.6, "formation_energy_eV_per_atom": -1.15, "structure_is_from": "the Materials Project"}, {"formula": "LaTe", "space_group": "Fm-3m", "share_of_atoms": 0.4, "formation_energy_eV_per_atom": -1.842, "structure_is_from": "the Materials Project"}], "energy_above_that_mixture_meV_per_atom": 116}, "structure": {"cell": {"a": 4.018, "c": 16.318}, "sites": [["La", "4e", 0, 0, 0.3788], ["Pt", "4d", 0, 0.5, 0.25], ["Te", "2a", 0, 0, 0]], "relaxed_in": "r²SCAN+rVV10", "before_relaxation": {"source": "a calculated one from the Alexandria database", "space_group": "I4/mmm", "cell": {"a": 4.051, "c": 16.418}, "sites": [["La", "4e", 0, 0, 0.3789], ["Pt", "4d", 0, 0.5, 0.25], ["Te", "2a", 0, 0, 0]]}}, "notes_on_the_results": {"notes": ["Through its 4 Te, La shares a face with 1 La, edges with 8 La, and corners with 8 La (La–Te–La 110 to 180°). That count leaves out Pt.", "No lower state came from starting with parallel or opposed spins. The first, coarse run had moments, which died in the relaxation."], "on_the_method": {"known_error": "On compounds with a large volume per atom in our tests, it missed measured formation enthalpies by 0.06 eV per atom and volumes by 1.7% on average. Its competing phases and elements may have used any of our builds. Put on one zero, their energies agreed within 0.13 meV per atom in nine of ten, but about one magnetic run in fifty ended in another state."}}, "run_times": {"relaxation_and_ground_state": ["The learned potential PET-MAD, first guess at the structure, which DFT may not use (5 atoms): 12 s on 4 vCPUs (AMD EPYC).", "Our DFT code, r²SCAN+rVV10 single point, 10 runs: from 7 s (5 atoms, 288 k-points, light settings) to 27 s (10 atoms, 144 k-points, spin-polarised, light settings) on 4 vCPUs (Intel Xeon), summing to 2.5 min.", "Our DFT code, r²SCAN+rVV10 single point, 2 runs (10 atoms, 144 k-points, spin-polarised, light settings): 9 to 11 s each on 16 vCPUs (Intel Xeon).", "Our DFT code, r²SCAN+rVV10 relaxation, 3 runs (5 atoms): from 6 s (675 k-points, 4 steps) to 12 s (400 k-points, spin-polarised, 5 steps) on 16 vCPUs (Intel Xeon), summing to 28 s.", "Our DFT code, r²SCAN+rVV10 single point with band energies (5 atoms, 400 k-points, bands at 157 k-points): 24 s on 4 vCPUs (Intel Xeon).", "Our DFT code, r²SCAN+rVV10 single point with density of states (5 atoms, 147 k-points, 1,176-point k-mesh for the density of states): 19 s on 4 vCPUs (Intel Xeon).", "Our DFT code, r²SCAN+rVV10+SOC single point with density of states (5 atoms, 147 k-points, 1,176-point k-mesh for the density of states): 14 s on 16 vCPUs (Intel Xeon).", "Together these used 30 vCPU-minutes."]}}